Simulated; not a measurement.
{"formula": "Eu3In2O7", "space_group": "Cmc2_1", "property": "magnetic ground state among collinear orders", "method": {"name": "r²SCAN", "program": "dft", "known_error": "On compounds whose moments are Eu's in our tests, it told rightly whether a magnet has a net moment or is an antiferromagnet in 40 of 65, gave a net moment to 25 of the 51 antiferromagnets, and gave moments to all 6 that have no magnetic order. Its competing phases and elements may have used any of our builds. Put on one zero, their energies agreed within 0.13 meV per atom in nine of ten, but about one magnetic run in fifty ended in another state."}, "notes": ["The moments are spins alone, and a site's is that within a sphere whose radius is about 0.4 of its atom's shortest bond.", "A label such as Eu1 counts that element's sites, in the structure's order.", "The polarisation is averaged over about 0.1 eV.", "r²SCAN can make the volume of a compound of divalent Eu 5% too small. It also binds trivalent Eu too weakly, by about 0.6 eV for each Eu atom beyond its usual error, in our test against measurement.", "r²SCAN can choose the wrong magnetic order in a metal."], "caution": "Some of these results are doubtful; see the notes after them.", "structure": {"cell": {"a": 20.1, "b": 5.731, "c": 5.941}, "sites": [["Eu", "4a", 0, 0.2301, 0], ["Eu", "8b", 0.1893, 0.2405, 0.1201], ["In", "8b", 0.0997, 0.2574, 0.5595], ["O", "4a", 0, 0.3766, 0.6155], ["O", "8b", 0.0785, 0.0576, 0.2513], ["O", "8b", 0.1282, 0.4476, 0.8568], ["O", "8b", 0.2057, 0.144, 0.5123]], "relaxed_in": "r²SCAN", "starting_structure": "a guess, made by putting other elements into another crystal's structure, and relaxing or resizing it with learned potentials"}, "values": {"magnetic_order": "ferromagnetic", "kind_of_order_is_decided_in_this_method": false, "net_moment_μB_per_formula_unit": 19.0, "magnetisation_T": 1.29, "site_moments_μB": {"Eu1": 6.23, "Eu2": 6.16, "O2": -0.04, "O4": -0.05}, "spin_polarisation_at_fermi_level_percent": 100, "whole_band_gap_of_the_insulating_spin_eV": 3.5, "list_of_orders": [{"order": "parallel spins", "energy_meV_per_magnetic_atom": 0}, {"order": "spins opposed in none of the Eu2–Eu2 pairs at 3.76 Å, none at 3.85 Å, half of the Eu1–Eu2 pairs at 3.86 Å, half at 5.17 Å and half at 5.34 Å", "energy_meV_per_magnetic_atom": 0.1}, {"order": "spins opposed in half of the Eu2–Eu2 pairs at 3.76 Å, half at 3.85 Å, 1/4 of the Eu1–Eu2 pairs at 3.86 Å, 1/4 at 5.17 Å and 1/4 at 5.34 Å", "energy_meV_per_magnetic_atom": 0.4}, {"order": "spins opposed in none of the Eu2–Eu2 pairs at 3.76 Å, all at 3.85 Å, none of the Eu1–Eu2 pairs at 3.86 Å, all at 5.17 Å and all at 5.34 Å", "energy_meV_per_magnetic_atom": 1.8}]}, "ground_state": {"method": "r²SCAN", "program": "dft", "energy_above_hull_meV_per_atom": 0}, "notes_on_the_results": {"notes": ["By their coarse meshes of k-points, the list's energies can be several meV off.", "Its Eu has a moment of about 6 μB, which marks it as trivalent, or nearly so. The real trivalent ion has no moment in its ground state, since its orbital moment, which is left out here, cancels its spin. r²SCAN also puts its one empty majority-spin 4f level at or just above the Fermi level, which closes any real gap or makes it far too narrow.", "The magnetic order is undecided, since the lowest states are too close to rank with confidence. One of them has a net moment of 12.7 μB per formula unit, and the values are for another. The pairs that O bridges at over 140° are Eu–O–Eu at 5.18 Å (156°) and 5.36 Å (149°).", "This is the lowest state found from 19 collinear starts. The list's distances and energies, per Eu, are from rougher runs with fewer k-points, on the structure relaxed from parallel spins. The list leaves out further states, from +1.4 up.", "The ground state's Fermi level lies less than 0.1 eV above a gap of about 0.4 eV, with 2 electrons between them for every 24 atoms. It is a half-metal, with its gap in the minority spin. r²SCAN puts europium's filled 4f states too high, which often closes a gap, and then makes its magnetic order and spin polarisation unreliable. In that functional the crystal's electrons nearly fill whole bands, so the real one may well be a semiconductor."]}}